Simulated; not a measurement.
{"material": "Bi(0001) on RhSi(001) (FeSi structure)", "family": "metal films on silicides and a germanide", "design": {"metal": "Bi(0001)", "substrate": "RhSi(001)"}, "interface": "Bi(0001) on RhSi(001) (FeSi structure)", "metal_structure": "α-arsenic", "model": "A clean film on a clean face, at 0 K. It is strained to a common cell with at least six of its atoms to a layer, and never to a smaller one or a multiple of that, even where the two lattices match, so it usually meets the face at many different sites. The work of adhesion is the work to part them, or twice the metal's surface energy if that is less. The contact angle follows from it by the Young–Dupré equation.", "method": "r²SCAN+rVV10 with PAW at 450 eV, in the DFT code. The learned potential PET-MAD searched for the face's reconstruction and the film's placing, and DFT relaxed the lowest that it found, with the ceramic's lower half held and the film's outer layers rigid. There is no dipole correction. Each material's crystal and surface energy, and an insulator's band edges, were calculated once beforehand, and aren't among this design's timed runs.", "check_against_measurements": {"summary": "No measurement of wetting was found for these crystals, so the values are unchecked. On insulating oxides and halides, the same method's changes were 0.73 J/m² off, against 0.84 for predicting none.", "properties": {}}, "warnings": ["There is no spin–orbit coupling, which weakens the bonds of metallic bismuth, and lowers the conduction edge of a compound of lead or bismuth."], "work_of_adhesion_J_per_m2": 0.62, "work_to_part_J_per_m2": 0.94, "work_to_part_before_sides_relax_J_per_m2": 1.03, "work_to_part_by_PET_MAD_J_per_m2": 0.68, "given_back_as_sides_relax_J_per_m2": {"film": 0.05, "ceramic": 0.04}, "contact_angle_degrees": 0, "metal_surface_energy_J_per_m2": 0.31, "ceramic_surface_energy_mean_of_both_faces_J_per_m2": 1.84, "first_layer_above_highest_ceramic_atom_angstrom": 2.49, "first_layer_to_nearest_ceramic_atom": {"Bi–Rh": {"least_angstrom": 2.75, "mean_angstrom": 2.97, "film_atoms": 6, "film_atoms_near_the_least": 5, "near_means_within_angstrom": 0.35}, "Bi–Si": {"least_angstrom": 2.8, "mean_angstrom": 3.25, "film_atoms": 6, "film_atoms_near_the_least": 2, "near_means_within_angstrom": 0.35}}, "in_the_top_angstrom_of_a_cell_of_the_bare_face": "2 Rh and 2 Si", "area_angstrom2": 109.2, "film_principal_strains": [0.0336, -0.0054], "angle_as_laid_between_film_shortest_in_plane_bond_and_face_shortest_repeat_degrees": 0.0, "k_mesh": [5, 1, 1], "crystals": ["RhSi is indexed in P213, with a = 4.672 Å, as DFT relaxed it. It started from the Materials Project's entry mp-1483, which PET-MAD relaxed first.", "Bi is indexed in R-3m, with a = 4.521 Å, c = 12.034 Å, as DFT relaxed it. It started from the Crystallography Open Database's entry 9009658, which PET-MAD relaxed first."], "structure_relaxed_by_PET_MAD": {"cell_angstrom": [[4.672, 0.0, 0.0], [0.0, 23.362, 0.0], [0.0, 0.0, 30.993]], "elements": ["Rh", "Rh", "Rh", "Rh", "Rh", "Si", "Si", "Si", "Si", "Si", "Si", "Si", "Si", "Si", "Si", "Rh", "Rh", "Rh", "Rh", "Rh", "Rh", "Rh", "Rh", "Rh", "Rh", "Si", "Si", "Si", "Si", "Si", "Si", "Si", "Si", "Si", "Si", "Rh", "Rh", "Rh", "Rh", "Rh", "Rh", "Rh", "Rh", "Rh", "Rh", "Si", "Si", "Si", "Si", "Si", "Si", "Si", "Si", "Si", "Si", "Rh", "Rh", "Rh", "Rh", "Rh", "Rh", "Rh", "Rh", "Rh", "Rh", "Si", "Si", "Si", "Si", "Si", "Si", "Si", "Si", "Si", "Si", "Rh", "Rh", "Rh", "Rh", "Rh", "Bi", "Bi", "Bi", "Bi", "Bi", "Bi", "Bi", "Bi", "Bi", "Bi", "Bi", "Bi", "Bi", "Bi", "Bi", "Bi", "Bi", "Bi", "Bi", "Bi", "Bi", "Bi", "Bi", "Bi", "Bi", "Bi", "Bi", "Bi", "Bi", "Bi", "Bi", "Bi", "Bi", "Bi", "Bi", "Bi"], "positions_angstrom": [[0.8, 0.719, 5.5], [0.8, 5.392, 5.5], [0.8, 10.064, 5.5], [0.8, 14.736, 5.5], [0.8, 19.409, 5.5], [1.581, 2.99, 5.532], [1.581, 7.663, 5.532], [1.581, 12.335, 5.532], [1.581, 17.008, 5.532], [1.581, 21.68, 5.532], [3.127, 0.755, 6.176], [3.127, 5.428, 6.176], [3.127, 10.1, 6.176], [3.127, 14.773, 6.176], [3.127, 19.445, 6.176], [3.933, 3.064, 6.316], [3.933, 7.736, 6.316], [3.933, 12.408, 6.316], [3.933, 17.081, 6.316], [3.933, 21.753, 6.316], [1.633, 3.95, 7.76], [1.633, 8.623, 7.76], [1.633, 13.295, 7.76], [1.633, 17.968, 7.76], [1.633, 22.64, 7.76], [0.742, 1.603, 7.733], [0.742, 6.275, 7.733], [0.742, 10.948, 7.733], [0.742, 15.62, 7.733], [0.742, 20.292, 7.733], [3.935, 3.935, 8.598], [3.935, 8.608, 8.598], [3.935, 13.28, 8.598], [3.935, 17.952, 8.598], [3.935, 22.625, 8.598], [3.05, 1.622, 8.622], [3.05, 6.295, 8.622], [3.05, 10.967, 8.622], [3.05, 15.64, 8.622], [3.05, 20.312, 8.622], [0.711, 0.739, 10.06], [0.727, 5.413, 10.085], [0.704, 10.088, 10.059], [0.712, 14.76, 10.045], [0.708, 19.428, 10.046], [1.608, 3.087, 10.096], [1.6, 7.768, 10.098], [1.602, 12.434, 10.083], [1.599, 17.099, 10.074], [1.596, 21.775, 10.079], [3.084, 0.752, 10.967], [3.068, 5.436, 10.977], [3.051, 10.119, 10.966], [3.079, 14.786, 10.953], [3.055, 19.44, 10.933], [3.959, 3.076, 10.942], [3.958, 7.754, 10.95], [3.966, 12.42, 10.93], [3.964, 17.088, 10.922], [3.96, 21.74, 10.93], [1.613, 3.943, 12.428], [1.591, 8.662, 12.392], [1.61, 13.363, 12.37], [1.597, 17.99, 12.354], [1.602, 22.666, 12.372], [0.823, 1.598, 12.5], [0.763, 6.3, 12.519], [0.729, 10.949, 12.552], [0.833, 15.651, 12.512], [0.725, 20.296, 12.534], [3.978, 4.011, 13.186], [3.902, 8.743, 13.221], [3.958, 13.379, 13.159], [3.936, 18.077, 13.15], [3.94, 22.631, 13.189], [3.214, 1.612, 13.289], [3.116, 6.294, 13.257], [3.079, 11.065, 13.269], [3.218, 15.702, 13.287], [3.067, 20.334, 13.26], [2.161, 20.131, 15.864], [-0.491, 16.018, 15.898], [2.19, 12.023, 15.798], [-0.295, 8.317, 15.989], [2.053, 4.688, 15.588], [-0.379, 24.159, 15.845], [-0.25, 21.458, 17.403], [1.929, 17.441, 17.376], [-0.243, 13.359, 17.388], [2.086, 9.561, 17.58], [-0.311, 5.668, 17.456], [2.015, 25.454, 17.366], [2.043, 22.444, 19.869], [-0.293, 18.55, 19.869], [2.043, 14.656, 19.869], [-0.293, 10.762, 19.869], [2.043, 6.869, 19.869], [-0.293, 2.975, 19.869], [2.043, 19.848, 21.482], [-0.293, 15.954, 21.482], [2.043, 12.06, 21.482], [-0.293, 8.167, 21.482], [2.043, 4.273, 21.482], [-0.293, 23.742, 21.482], [-0.293, 21.146, 23.88], [2.043, 17.252, 23.88], [-0.293, 13.358, 23.88], [2.043, 9.465, 23.88], [-0.293, 5.571, 23.88], [2.043, 25.039, 23.88], [2.043, 22.444, 25.493], [-0.293, 18.55, 25.493], [2.043, 14.656, 25.493], [-0.293, 10.762, 25.493], [2.043, 6.869, 25.493], [-0.293, 2.975, 25.493]]}, "structure_relaxed_by_DFT": {"cell_angstrom": [[4.672, 0.0, 0.0], [0.0, 23.362, 0.0], [0.0, 0.0, 30.993]], "elements": ["Rh", "Rh", "Rh", "Rh", "Rh", "Si", "Si", "Si", "Si", "Si", "Si", "Si", "Si", "Si", "Si", "Rh", "Rh", "Rh", "Rh", "Rh", "Rh", "Rh", "Rh", "Rh", "Rh", "Si", "Si", "Si", "Si", "Si", "Si", "Si", "Si", "Si", "Si", "Rh", "Rh", "Rh", "Rh", "Rh", "Rh", "Rh", "Rh", "Rh", "Rh", "Si", "Si", "Si", "Si", "Si", "Si", "Si", "Si", "Si", "Si", "Rh", "Rh", "Rh", "Rh", "Rh", "Rh", "Rh", "Rh", "Rh", "Rh", "Si", "Si", "Si", "Si", "Si", "Si", "Si", "Si", "Si", "Si", "Rh", "Rh", "Rh", "Rh", "Rh", "Bi", "Bi", "Bi", "Bi", "Bi", "Bi", "Bi", "Bi", "Bi", "Bi", "Bi", "Bi", "Bi", "Bi", "Bi", "Bi", "Bi", "Bi", "Bi", "Bi", "Bi", "Bi", "Bi", "Bi", "Bi", "Bi", "Bi", "Bi", "Bi", "Bi", "Bi", "Bi", "Bi", "Bi", "Bi", "Bi"], "positions_angstrom": [[0.8, 0.719, 5.5], [0.8, 5.392, 5.5], [0.8, 10.064, 5.5], [0.8, 14.736, 5.5], [0.8, 19.409, 5.5], [1.581, 2.99, 5.532], [1.581, 7.663, 5.532], [1.581, 12.335, 5.532], [1.581, 17.008, 5.532], [1.581, 21.68, 5.532], [3.127, 0.755, 6.176], [3.127, 5.428, 6.176], [3.127, 10.1, 6.176], [3.127, 14.773, 6.176], [3.127, 19.445, 6.176], [3.933, 3.064, 6.316], [3.933, 7.736, 6.316], [3.933, 12.408, 6.316], [3.933, 17.081, 6.316], [3.933, 21.753, 6.316], [1.633, 3.95, 7.76], [1.633, 8.623, 7.76], [1.633, 13.295, 7.76], [1.633, 17.968, 7.76], [1.633, 22.64, 7.76], [0.742, 1.603, 7.733], [0.742, 6.275, 7.733], [0.742, 10.948, 7.733], [0.742, 15.62, 7.733], [0.742, 20.292, 7.733], [3.935, 3.935, 8.598], [3.935, 8.608, 8.598], [3.935, 13.28, 8.598], [3.935, 17.952, 8.598], [3.935, 22.625, 8.598], [3.05, 1.622, 8.622], [3.05, 6.295, 8.622], [3.05, 10.967, 8.622], [3.05, 15.64, 8.622], [3.05, 20.312, 8.622], [0.718, 0.736, 10.065], [0.715, 5.409, 10.081], [0.703, 10.09, 10.068], [0.716, 14.771, 10.061], [0.711, 19.429, 10.062], [1.611, 3.078, 10.098], [1.606, 7.763, 10.115], [1.6, 12.428, 10.099], [1.605, 17.098, 10.09], [1.603, 21.772, 10.094], [3.096, 0.748, 10.956], [3.083, 5.428, 10.959], [3.071, 10.107, 10.949], [3.083, 14.785, 10.938], [3.072, 19.432, 10.926], [3.977, 3.048, 10.944], [3.967, 7.745, 10.959], [3.961, 12.422, 10.922], [3.966, 17.09, 10.932], [3.96, 21.733, 10.926], [1.65, 3.95, 12.379], [1.624, 8.68, 12.378], [1.63, 13.365, 12.365], [1.632, 17.994, 12.356], [1.63, 22.678, 12.37], [0.864, 1.613, 12.498], [0.792, 6.306, 12.501], [0.759, 10.95, 12.528], [0.861, 15.654, 12.49], [0.766, 20.304, 12.507], [4.008, 4.027, 13.16], [3.919, 8.747, 13.226], [3.971, 13.404, 13.134], [3.971, 18.09, 13.161], [3.957, 22.65, 13.156], [3.245, 1.63, 13.302], [3.125, 6.292, 13.244], [3.109, 11.079, 13.24], [3.238, 15.717, 13.277], [3.101, 20.341, 13.254], [2.082, 20.098, 15.792], [-0.54, 16.015, 15.868], [2.206, 12.006, 15.738], [-0.272, 8.244, 15.942], [2.011, 4.639, 15.595], [-0.452, 24.166, 15.832], [-0.315, 21.447, 17.317], [1.84, 17.424, 17.321], [-0.192, 13.318, 17.312], [2.113, 9.518, 17.49], [-0.338, 5.604, 17.435], [1.925, 25.436, 17.365], [2.04, 22.472, 19.782], [-0.296, 18.578, 19.782], [2.04, 14.684, 19.782], [-0.296, 10.791, 19.782], [2.04, 6.897, 19.782], [-0.296, 3.003, 19.782], [2.04, 19.876, 21.394], [-0.296, 15.982, 21.394], [2.04, 12.089, 21.394], [-0.296, 8.195, 21.394], [2.04, 4.301, 21.394], [-0.296, 23.77, 21.394], [-0.296, 21.174, 23.793], [2.04, 17.28, 23.793], [-0.296, 13.387, 23.793], [2.04, 9.493, 23.793], [-0.296, 5.599, 23.793], [2.04, 25.068, 23.793], [2.04, 22.472, 25.406], [-0.296, 18.578, 25.406], [2.04, 14.684, 25.406], [-0.296, 10.791, 25.406], [2.04, 6.897, 25.406], [-0.296, 3.003, 25.406]]}, "work_of_adhesion_is_capped": "The calculated work to part is larger than the metal's own work of cohesion, so the work of adhesion is the latter. The work to part is the interface's, and a margin of under about 0.1 J/m² doesn't settle which would break first.", "run_times": ["search of a film's placings with PET-MAD (116 atoms): 72 s on 16 vCPUs (AMD EPYC).", "r²SCAN+rVV10 relaxation of a slab, 5 runs (36 to 116 atoms): 84 to 189 s each on 16 vCPUs (AMD EPYC, Intel Xeon)."]}